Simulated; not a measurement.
{"formula": "NbS2Cl2", "space_group": "C2/m", "property": "an insulator's quasiparticle gap, with spin–orbit coupling", "method": {"name": "G₀W₀ with spin–orbit coupling, starting from the crystal as relaxed in r²SCAN+rVV10", "program": "dft", "run_in": "G₀W₀ with spin–orbit coupling", "as_run": ["G₀W₀ from r²SCAN, by the DFT code, on the structure that r²SCAN+rVV10 relaxed in the DFT code, with the screening's full dependence on frequency and without phonons. Each band edge is then moved as spin–orbit coupling moves it in r²SCAN."], "by_quantity": ["band gap, least direct gap: G₀W₀ from r²SCAN, plus r²SCAN's shift by spin–orbit coupling"], "in_general": "One step of many-body perturbation theory corrects the band edges, usually r²SCAN's. With elements beyond Ni, each then moves as spin–orbit coupling moves it in r²SCAN. Excitons and phonons are left out. On 23 heavy-atom crystals it missed measured gaps by 0.2 eV on average and 0.9 at worst, mostly too wide. Beyond those, CsF's was 0.8 too narrow. Copper's filled d levels make gaps about 1 eV too narrow, probably partly because our basis is incomplete. The DFT code calculates the quasiparticle levels, and r²SCAN's with and without the coupling. Our own scripts extrapolate the first in plane waves and k-points, interpolate them onto the crystal's denser bands, and add the coupling's effect.", "caveats": ["No parameter was fitted to measurement, but r²SCAN is G₀W₀'s usual start here because it came nearest to measured gaps in tests, which may have included this crystal."]}, "notes": ["G₀W₀ from r²SCAN, by the DFT code, on the structure that r²SCAN+rVV10 relaxed in the DFT code, with the screening's full dependence on frequency and without phonons. Each band edge is then moved as spin–orbit coupling moves it in r²SCAN."], "caution": "Some of these results are doubtful; see the notes after them.", "values": {"band_gap_by_G₀W₀_plus_r²SCAN's_shift_by_spin–orbit_coupling_in_eV": 2.85, "least_direct_gap_by_G₀W₀_plus_r²SCAN's_shift_by_spin–orbit_coupling_in_eV": 2.85, "excess_of_the_least_direct_gap_over_the_band_gap_by_G₀W₀_plus_r²SCAN's_shift_by_spin–orbit_coupling_in_eV": 0}, "structure": {"cell": {"a": 6.258, "b": 11.107, "c": 6.666, "beta": 110.84}, "sites": [["Nb", "4g", 0, 0.129, 0], ["S", "4i", 0.1513, 0, 0.326], ["S", "4i", 0.3448, 0, 0.1413], ["Cl", "8j", 0.2235, 0.2075, 0.769]], "relaxed_in": "r²SCAN+rVV10", "starting_structure": "a measured one from the Crystallography Open Database"}, "notes_on_the_results": {"notes": ["Band gap in G₀W₀, with spin–orbit coupling: 2.85 eV, direct, at the zone-boundary point k = (0, 1, 0.5). Other k-points, in another valley or along a flat band, lie so near an edge in energy that whether the gap is direct is too close to tell. Here k is in the reciprocal axes of the conventional cell. Without the coupling the band gap is 2.85 eV. The steps and the error that follow are of that gap.", "In r²SCAN without rVV10, G₀W₀'s two edge states lie 1.65 eV apart. With bare exact exchange in place of r²SCAN's exchange and correlation they would lie 8.1 eV apart, so screening takes back 5.3 eV. The quasiparticles' weights Z are 0.77 at the top and 0.77 at the bottom.", "Convergence: 27 k-points, with the screening and the empty bands cut off at 100 eV, give an unconverged 2.72 eV. Extrapolating the mesh, from 18 and 27 points, changes that by +0.01 eV. Extrapolating the basis, by runs with harder PAW files and cutoffs of up to 260 eV on a coarser mesh, and by a remainder that is fitted to higher cutoffs in small cells, changes it by +0.12 eV. An edge lies between the mesh's points, where the correction is interpolated. The numerical error is about ±0.06 eV, mostly from the basis."], "on_the_method": {"caveats": ["An edge lies between the mesh's points, where the correction is interpolated. The numerical error is about ±0.06 eV, mostly from the basis."], "uncertainty_of_the_calculation": {"band gap": "0.06 eV"}}}, "run_times": {"this_calculation": ["G₀W₀@r²SCAN quasiparticle energies with their ground state, 5 runs (10 atoms): from 13 s (3 k-points, 531 bands, 100 eV screening cutoff) to 36 s (3 k-points, 1,081 bands, 165 eV screening cutoff) on 4 vCPUs (AMD EPYC), summing to 1.8 min.", "G₀W₀@r²SCAN quasiparticle energies with their ground state (10 atoms, 3 k-points, 2,100 bands, 260 eV screening cutoff): 15 s on 16 vCPUs (AMD EPYC).", "r²SCAN+rVV10 single point with band energies (10 atoms, 45 k-points, bands at 12 k-points): 7 s on 4 vCPUs (AMD EPYC).", "r²SCAN single point, 2 runs (10 atoms): 6 s (45 k-points) and 11 s (180 k-points) on 4 vCPUs (AMD EPYC).", "r²SCAN single point with band energies (10 atoms, 45 k-points, bands at 97 k-points): 5 s on 16 vCPUs (AMD EPYC).", "r²SCAN single point with band energies, 2 runs (10 atoms, 45 k-points): 13 s (bands at 22 k-points) and 15 s (bands at 28 k-points) on 4 vCPUs (AMD EPYC).", "r²SCAN+SOC single point with band energies (10 atoms, 45 k-points, with a search for the band edges over many further k-points): 8 s on 16 vCPUs (AMD EPYC).", "Together these used 18 vCPU-minutes."]}}